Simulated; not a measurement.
{"formula": "Au3GeSb2", "space_group": "I4/mmm", "property": "relaxed structure and formation energy", "method": {"name": "r²SCAN", "program": "dft", "known_error": "On compounds other than oxides and halides in our tests, it missed measured formation enthalpies by 0.06 eV per atom and volumes by 1.6% on average. Its competing phases and elements may have used any of our builds. Put on one zero, their energies agreed within 0.13 meV per atom in nine of ten, but about one magnetic run in fifty ended in another state."}, "notes": ["The values with spin–orbit coupling rest on a further run, with no atom moved. All the others leave it out.", "The hull is built from a list of measured and predicted phases of these elements, in the same method. Most of those were relaxed by a learned potential and then loosely by DFT, which in a few left the potential's cell as it was.", "In our tests the cohesive energies of 22 transition metals missed by 0.4 eV per atom on average, and a compound carries its elements' errors in proportion.", "The states at the Fermi level are averaged over about 0.1 eV.", "A label such as Au1 counts that element's sites, in the structure's order.", "The formation energy is relative to fcc Au, diamond Ge and rhombohedral Sb.", "Our list of phases has no other structure of this formula, so none was compared."], "values": {"formation_energy_eV_per_atom": 0.054, "energy_above_hull_meV_per_atom": 92, "cohesive_energy_eV_per_atom": 3.15, "band_gap_eV": 0.0, "states_at_fermi_level_per_eV_per_atom": 0.44, "unenhanced_sommerfeld_coefficient_mJ_per_K2_per_mol_of_atoms": 1.04, "density_g_per_cm3": 11.31, "volume_Å3_per_atom": 22.2, "magnetic_order": "none", "formation_energy_with_spin_orbit_eV_per_atom": 0.053, "band_gap_with_spin_orbit_eV": 0.0, "states_at_fermi_level_with_spin_orbit_per_eV_per_atom": 0.43, "dimensions_of_bonding": 3, "is_polar": false, "nearest_neighbours_Å": {"Au–Sb": 2.72, "Au–Ge": 2.8}, "neighbours": {"Au1": "2 Sb at 2.72 Å and 4 Ge at 2.80 Å", "Au2": "1 Ge at 2.80 Å and 5 Sb (4 at 2.80 and 1 at 2.97 Å)", "Ge": "6 Au at 2.80 Å [octahedron]", "Sb": "6 Au (1 at 2.72, 4 at 2.80 and 1 at 2.97 Å) [octahedron]"}, "shortest_distances_of_other_pairs_Å": {"Ge–Sb": 3.91, "Au–Au": 3.96, "Ge–Ge": 3.96, "Sb–Sb": 3.96}, "lowest_mixture_of_other_formulas": [{"formula": "AuGeSb", "space_group": "C2", "share_of_atoms": 0.5, "formation_energy_eV_per_atom": -0.046, "structure_is_by_analogy": true}, {"formula": "AuSb2", "space_group": "Pa-3", "share_of_atoms": 0.25, "formation_energy_eV_per_atom": -0.059, "structure_is_from": "the Materials Project"}, {"formula": "Au", "share_of_atoms": 0.25}], "energy_above_that_mixture_meV_per_atom": 92}, "structure": {"cell": {"a": 3.962, "c": 16.971}, "sites": [["Au", "2a", 0, 0, 0], ["Au", "4e", 0, 0, 0.3352], ["Ge", "2b", 0, 0, 0.5], ["Sb", "4e", 0, 0, 0.1604]], "relaxed_in": "r²SCAN", "before_relaxation": {"source": "a calculated one from the Alexandria database", "space_group": "C2/m", "cell": {"a": 5.665, "b": 5.638, "c": 9.054, "beta": 107.58}, "sites": [["Au", "2a", 0, 0, 0], ["Au", "4i", 0.3234, 0, 0.6661], ["Ge", "2b", 0, 0.5, 0], ["Sb", "4i", 0.1683, 0, 0.3179]]}}, "notes_on_the_results": {"notes": ["DFT reaches this structure both by itself and after a learned potential has taken the relaxation's first steps. No distortion of lower symmetry was looked for, except any that an order of spins or orbitals brings, so the crystal may be unstable against one.", "The crystal's relaxation began in space group C2/m with 6 atoms in the primitive cell, and ended within 0.03 Å of the higher symmetry of space group I4/mmm.", "No lower state came from starting with parallel or opposed spins."]}, "run_times": {"relaxation_and_ground_state": ["The learned potential PET-MAD, first guess at the structure, which DFT may not use (6 atoms): 9 s on 4 vCPUs (AMD EPYC).", "r²SCAN single point, 10 runs (6 atoms): from 10 s (72 k-points, spin-polarised) to 22 s (243 k-points, spin-polarised, light settings) on 4 vCPUs (AMD EPYC), summing to 2.2 min.", "r²SCAN single point, 4 runs (12 atoms, spin-polarised, light settings): from 13 s to 20 s (both of those: 150 k-points) on 16 vCPUs (AMD EPYC), summing to 68 s.", "r²SCAN relaxation, 3 runs (6 atoms): from 15 s (384 k-points, 6 steps) to 21 s (648 k-points, 6 steps) on 16 vCPUs (AMD EPYC), summing to 52 s.", "r²SCAN relaxation (6 atoms, 120 k-points, 5 steps): 14 s on 4 vCPUs (AMD EPYC).", "r²SCAN single point with band energies (6 atoms, 392 k-points, bands at 418 k-points): 12 s on 16 vCPUs (AMD EPYC).", "r²SCAN single point with density of states (6 atoms, 135 k-points, 1,080-point k-mesh for the density of states): 12 s on 16 vCPUs (AMD EPYC).", "r²SCAN+SOC single point with density of states (6 atoms, 135 k-points, 1,080-point k-mesh for the density of states): 33 s on 16 vCPUs (AMD EPYC).", "Together these used 58 vCPU-minutes."]}}